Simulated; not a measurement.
{"formula": "Ca11Al14O32", "space_group": "C2", "property": "point defect", "of": {"defect": "F on O's site", "site": ["O", "4c", 0.2189, 0.2957, 0.6302]}, "method": {"name": "r²SCAN supercell at one k-point, searched from several starting structures in PBEsol, corrected for its size, and set against HSE06's band edges", "program": "VASP 6.6.1, with our DFT code for the band edges and the permittivity, and pydefect 0.10.1 for the correction", "known_error": "Twenty donors' levels were 0.15 eV from measured ones on average, but the seven deeper than 0.1 eV were 0.4 off and the worst 1.4; formation energies were 0.5 eV off for Schottky and Frenkel pairs, nearly all in halides, and a like calculation of neutral oxygen vacancies was 0.8 eV off."}, "notes": ["The remaining notes are on the crystal's structure and ground state.", "The gap in r²SCAN is typically 20 to 30% too narrow, by our tests."], "caution": "Some of these results are doubtful; see the notes after them.", "values": {"host_band_gap_eV": 4.9, "stable_charges": null, "transition_levels": [{"charges": "+1/-1", "above_valence_band_eV": null, "below_conduction_band_eV": null}], "formation_energy_with_fermi_level_at_valence_band_top_eV": {"+1": -3.58, "-1": 5.85}, "formation_energy_with_fermi_level_in_mid_gap_eV": -1.14, "growth_for_these_energies": {"favours_the_defect": "most", "chemical_potentials_from_elements_at_0_K_eV": {"F": -6.07, "O": -5.55}, "in_equilibrium_with": ["the phases into which the crystal would decompose, in its place", "solid CaAl₂O₄ from the Materials Project", "solid CaAl₂ from the Materials Project", "solid Ca₆Al₇O₁₆F from the Materials Project"]}}, "structure": {"cell": {"a": 16.972, "b": 11.986, "c": 11.945, "beta": 134.74}, "sites": [["Ca", "2a", 0, 0, 0], ["Ca", "2a", 0, 0.4742, 0], ["Ca", "2b", 0, 0.7275, 0.5], ["Ca", "4c", 0.1124, 0.8637, 0.8609], ["Ca", "4c", 0.1338, 0.3558, 0.3882], ["Ca", "4c", 0.2477, 0.1111, 0.6321], ["Ca", "4c", 0.2499, 0.6098, 0.8871], ["Al", "2a", 0, 0.7359, 0], ["Al", "2b", 0, 0.9886, 0.5], ["Al", "4c", 0.017, 0.5936, 0.2498], ["Al", "4c", 0.0176, 0.1269, 0.2868], ["Al", "4c", 0.1255, 0.3592, 0.8735], ["Al", "4c", 0.2263, 0.8772, 0.2124], ["Al", "4c", 0.2325, 0.8434, 0.7496], ["Al", "4c", 0.2492, 0.6098, 0.6251], ["O", "4c", 0.0325, 0.2602, 0.7382], ["O", "4c", 0.0434, 0.4652, 0.8492], ["O", "4c", 0.0556, 0.6449, 0.1548], ["O", "4c", 0.0622, 0.0582, 0.4525], ["O", "4c", 0.0644, 0.6787, 0.748], ["O", "4c", 0.0683, 0.0458, 0.8844], ["O", "4c", 0.0948, 0.8274, 0.034], ["O", "4c", 0.1008, 0.8968, 0.6555], ["O", "4c", 0.1475, 0.5534, 0.436], ["O", "4c", 0.1497, 0.1633, 0.3613], ["O", "4c", 0.1805, 0.4235, 0.2456], ["O", "4c", 0.1918, 0.0145, 0.2232], ["O", "4c", 0.1926, 0.7106, 0.6571], ["O", "4c", 0.2148, 0.4128, 0.8607], ["O", "4c", 0.2174, 0.3052, 0.0659], ["O", "4c", 0.2189, 0.2957, 0.6302]], "relaxed_in": "r²SCAN", "starting_structure": "a calculated one from the Materials Project"}, "ground_state": {"method": "r²SCAN", "program": "our DFT code", "energy_above_hull_meV_per_atom": 14, "magnetic_order": "none"}, "notes_on_the_results": {"notes": ["Charges from +1 to −1 were calculated, in a supercell of 57 atoms whose images lie 10.4 Å apart. There, at one mean-value k-point, away from Γ, VASP relaxed ten defect structures with PBEsol, and then, with r²SCAN, the best at each charge that the defect held. A relaxation stops, often at its first step in the second functional, once it is predicted to gain under 4 meV more in the first or 8 meV in the second, and that gain is counted. One that runs out of steps may have up to 50 meV left. The size correction (after Kumagai and Oba) uses a static permittivity of 5.8 to 6.3 by axis. Of three sites it is on the one that is lowest at a charge of +1, by 1.39 and 1.42 eV in PBEsol. Its other charges were started only there, and on another site its levels may differ. Of the 16 sites that O has, only three were calculated.", "Aligned by the mean electrostatic potential, HSE06's valence-band top lies 0.75 eV below r²SCAN's, and its conduction-band bottom 0.33 eV above r²SCAN's, whose gap is 3.82 eV with the supercell's settings. Unless it is said below, a deep level stays put while those edges move, so its depth changes by that edge's shift.", "At a charge of +1, it has 1 Al at 1.73 Å and 2 Ca at 2.47 to 2.50 Å, where O had 1 Al at 1.70 Å and 2 Ca at 2.26 Å. At a charge of −1, it has 2 Ca at 2.29 to 2.36 Å, where O had 1 Al at 1.70 Å and 2 Ca at 2.26 Å (of which 1 Ca is now 3.77 Å away and 1 Al is now 3.48 Å away), and lies 2.8 Å off the site.", "These energies put the crystal 14 meV per atom above its competing phases of other formulas, which is within the functional's error, so it is taken as level with them, which narrows the chemical potentials' range or fixes them.", "The following capture's numbers are only for information, and aren't settled, since the energy of one of its two charges isn't. At a charge of −1 the defect can capture a hole from the valence-band top, which frees 4.56 eV. The atoms then rearrange, by 14.1 amu^½ Å in mass-weighted distance, and give 2.10 eV to phonons, so the emission peaks at 2.46 eV. Of that relaxation, 0.47 eV is the correction for the cell's size, mostly for the ions' polarisation beyond it. The motion and its forces are only those within the cell. An atom moves by 1.5 Å or more, so that distance is too long if a like site lies nearer. By the forces that set off that motion, the phonons' mean energy is 41 meV, and so the Huang–Rhys factor is 51. That makes the band 0.69 eV wide at half its height in the cold, and 0.85 eV at 300 K. The two states' parabolas cross 0.72 eV up, which is the classical barrier to capture without light. Any error in HSE06's gap passes into these energies. This capture is at the level (0/−1), 4.56 eV above the valence-band top and 0.34 eV below the conduction-band bottom. That isn't among the levels above, since the state at a charge of 0 seems to miss being stable by 0.16 eV (which isn't settled) where it comes nearest. In that state, with one unpaired electron, it has 1 Al at 1.73 Å and 2 Ca at 2.46 to 2.50 Å, where O had 1 Al at 1.70 Å and 2 Ca at 2.26 Å. One pair of parabolas doesn't describe so long a move, so the phonons' energy, the Huang–Rhys factor and the barrier can't be trusted. The hole is taken from its band's edge, though by this method it first traps itself in this crystal, by 1.25 eV, which would lower the zero-phonon line by as much. In our tests in GaN, this method's emission peaks were 0.15 to 0.9 eV too low.", "At a charge of −1 the extra electrons spread widely from each of the search's usual starting structures that settled in PBEsol, whose conduction band lies too low. So three distorted starting structures were relaxed again at a k-point where that band lies 0.68 eV higher. The lowest structure that kept those electrons localised was relaxed in r²SCAN at the usual k-point, and kept them there too.", "This method gives each carrier all of its band edge's move from r²SCAN to HSE06, or none of it, though a carrier may really take a part. Carriers in a wide orbital are given all of it, which raises the calculated state by 0.3 eV at a charge of 0, and may be too much. So the energy at a charge of 0 turns on that, and isn't settled. That leaves the list of stable charges and the level (+1/−1) unsettled.", "These numbers aren't settled, and are only for information. The charges that came out stable are +1 and −1. With the Fermi level at the valence-band top, the formation energy came out at 1.29 eV at a charge of 0. Counted from the valence-band top, the runs put the level (+1/−1) at 4.72 eV.", "F₂ and O₂ are taken as no richer than at 1000 K and 1 bar, and all else is at 0 K. With the Fermi level less than 3.58 eV above the valence-band top its energy is below zero, so it would form until it had pushed the Fermi level back.", "At a charge of −1 it has moved so far that it is really an interstitial beside a vacancy. Only the nearest neighbours are listed, so longer bonds may be left out. HSE06 often makes so wide a gap too narrow, by a few tenths of an eV or, in the widest, by over 2 eV, so levels may lie further from one edge or both than is given, and one just inside the true gap may be missed. The edges' error also passes into the formation energies of charged states, and of those with a shallow or localised carrier."]}, "run_times": {"this_property": ["Our DFT code, r²SCAN single point (57 atoms, 16 k-points): 16 s on 16 vCPUs (AMD EPYC).", "Our DFT code, HSE06 single point (57 atoms, 2×2×2 k-mesh): 3.5 min on 32 vCPUs (AMD EPYC).", "Our DFT code, r²SCAN single point with band energies (57 atoms, 3×3×3 k-mesh, bands at 4 k-points): 28 s on 16 vCPUs (AMD EPYC).", "Our DFT code, r²SCAN DFPT Γ-point phonons, permittivity and Born charges with their ground state (57 atoms, 16 k-points, further k-points of its own for the field's response): 6.4 min on 16 vCPUs (AMD EPYC).", "pydefect, finite-size charge corrections, 11 runs: 1 to 2 s each on 4 vCPUs, summing to 21 s.", "Its runs, timed or not, include those on the perfect crystal, and any on an element, but not those behind its hull of competing phases."]}}